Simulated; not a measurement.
{"series": "Se on As in InAs", "what_changes": "the dopant's concentration, and with it the shape of its ordered array", "about": "These values are gathered from the members' own records, and the series may have further members that aren't given here. A pair of members is compared in the methods that have both. The methods disagree on it if two put it in opposite orders, each by more than any stated margin, and it's otherwise too close to tell if one is within that margin. Signs are counted likewise. A percentage is null where the mean size is within the margin. Agreement between methods doesn't show that they're right.", "quantities": [{"quantity": "free electrons for each dopant, with holes negative", "methods_and_checks": ["Plane-wave PAW calculations in VASP 6.6.1 (our patched build) of ordered supercells with the undoped lattice, on r²SCAN's structures (with rVV10 in a layered host), with no spin–orbit coupling. Our own script unfolds their bands onto the host's."], "members": [{"member": "1.56% of the As sites (2.8×10²⁰ cm⁻³)", "r²SCAN": 1.0, "TASK": 1.0, "LAK": 1.0}, {"member": "3.12% of the As sites (5.6×10²⁰ cm⁻³)", "HSE06": 1.0, "r²SCAN": 1.0, "TASK": 1.0, "LAK": 1.0}, {"member": "3.7% of the As sites (6.6×10²⁰ cm⁻³)", "HSE06": 1.0, "r²SCAN": 1.0, "TASK": 1.0, "LAK": 1.0}, {"member": "6.25% of the As sites (1.1×10²¹ cm⁻³)", "HSE06": 1.0, "r²SCAN": 1.0, "TASK": 1.0, "LAK": 1.0}], "agreement": {"margin": 0.15, "all methods": {"on_each_member's_sign": {"agree": 4, "disagree": 0}, "on_each_pair's_order": {"agree": 0, "disagree": 0, "too_close_to_tell": 6}}, "TASK against r²SCAN": {"on_each_member's_sign": {"agree": 4, "disagree": 0}, "on_each_pair's_order": {"agree": 0, "disagree": 0, "too_close_to_tell": 6}, "mean_difference": 0.0, "mean_absolute_difference_as_percent_of_the_mean_size": 0.0, "mean_absolute_difference_in_changes_between_members_as_percent_of_their_mean_size": null}, "LAK against r²SCAN": {"on_each_member's_sign": {"agree": 4, "disagree": 0}, "on_each_pair's_order": {"agree": 0, "disagree": 0, "too_close_to_tell": 6}, "mean_difference": 0.0, "mean_absolute_difference_as_percent_of_the_mean_size": 0.0, "mean_absolute_difference_in_changes_between_members_as_percent_of_their_mean_size": null}, "HSE06 against r²SCAN": {"on_each_member's_sign": {"agree": 3, "disagree": 0}, "on_each_pair's_order": {"agree": 0, "disagree": 0, "too_close_to_tell": 3}, "mean_difference": 0.0, "mean_absolute_difference_as_percent_of_the_mean_size": 0.0, "mean_absolute_difference_in_changes_between_members_as_percent_of_their_mean_size": null}}}, {"quantity": "the change in the gap between the host's band edges, at the undoped lattice, in eV", "methods_and_checks": ["Plane-wave PAW calculations in VASP 6.6.1 (our patched build) of ordered supercells with the undoped lattice, on r²SCAN's structures (with rVV10 in a layered host), with no spin–orbit coupling. Our own script unfolds their bands onto the host's. None of these functionals has the carriers' dynamical screening, which narrows a real doped crystal's gap, and only the hybrid has part of their exchange. The gap's narrowing by carriers missed our check: for Si in β-Ga₂O₃ and Zn in GaAs, HSE06 gave only about 12% of that inferred from measurements, and the meta-GGAs about 5%. For 11 isovalent dopants in tetrahedral hosts and In₂O₃, HSE06's change of gap, with the lattice free, always had the measured sign, and a median error of 0.02 eV, or 18% (15 to 34% in the meta-GGAs). It missed our check on the differences between one host's dopants. The array's shape matters. For 147 dopants in two shapes of cell, scaled to one concentration, r²SCAN's change of gap differed by a median of 0.012 eV (28% of it), and for one in ten by over 0.04 eV, or more than its own size. The edges are the host's own, at Γ and at Γ, and each is the mean of any states that the dopant splits, at one k-point of the cell. Its own states, a split-off one or another valley may lie further into the gap."], "members": [{"member": "1.56% of the As sites (2.8×10²⁰ cm⁻³)", "r²SCAN": -0.011, "TASK": -0.015, "LAK": -0.016}, {"member": "3.12% of the As sites (5.6×10²⁰ cm⁻³)", "HSE06": -0.036, "r²SCAN": -0.009, "TASK": -0.014, "LAK": -0.016}, {"member": "3.7% of the As sites (6.6×10²⁰ cm⁻³)", "HSE06": -0.051, "r²SCAN": -0.02, "TASK": -0.028, "LAK": -0.029}, {"member": "6.25% of the As sites (1.1×10²¹ cm⁻³)", "HSE06": -0.049, "r²SCAN": -0.014, "TASK": -0.024, "LAK": -0.025}], "agreement": {"margin": 0.01, "all methods": {"on_each_member's_sign": {"agree": 3, "disagree": 0, "too_close_to_tell": 1}, "on_each_pair's_order": {"agree": 1, "disagree": 0, "too_close_to_tell": 5}}, "TASK against r²SCAN": {"on_each_member's_sign": {"agree": 3, "disagree": 0, "too_close_to_tell": 1}, "on_each_pair's_order": {"agree": 1, "disagree": 0, "too_close_to_tell": 5}, "mean_difference": -0.00675, "mean_absolute_difference_as_percent_of_the_mean_size": 50.0, "mean_absolute_difference_in_changes_between_members_as_percent_of_their_mean_size": null}, "LAK against r²SCAN": {"on_each_member's_sign": {"agree": 3, "disagree": 0, "too_close_to_tell": 1}, "on_each_pair's_order": {"agree": 1, "disagree": 0, "too_close_to_tell": 5}, "mean_difference": -0.008, "mean_absolute_difference_as_percent_of_the_mean_size": 59.3, "mean_absolute_difference_in_changes_between_members_as_percent_of_their_mean_size": null}, "HSE06 against r²SCAN": {"on_each_member's_sign": {"agree": 2, "disagree": 0, "too_close_to_tell": 1}, "on_each_pair's_order": {"agree": 1, "disagree": 0, "too_close_to_tell": 2}, "mean_difference": -0.031, "mean_absolute_difference_as_percent_of_the_mean_size": 216.3, "mean_absolute_difference_in_changes_between_members_as_percent_of_their_mean_size": null}}}, {"quantity": "the Fermi level's depth into the conduction band, in eV", "methods_and_checks": ["Plane-wave PAW calculations in VASP 6.6.1 (our patched build) of ordered supercells with the undoped lattice, on r²SCAN's structures (with rVV10 in a layered host), with no spin–orbit coupling. Our own script unfolds their bands onto the host's. The rise of the absorption edge, or of the Fermi level over the valence edge, missed our check: for 10 donors in oxides and GaN, HSE06's was always above the measured one, by a median of 0.24 eV, or 82%, and the meta-GGAs' by 0.23 to 0.29 eV. It had the right order in 39 of the 41 pairs of one lab's samples that differ by over 0.05 eV. Between two shapes of cell, for 120 donors and acceptors in r²SCAN, the dopant's effect on the Fermi level differed by a median of 0.006 eV (2% of its depth), and for one in ten by over 0.04 eV (9%). Its effect on the mass differed by under 4% of the mass for nine in ten."], "members": [{"member": "1.56% of the As sites (2.8×10²⁰ cm⁻³)", "r²SCAN": 1.202, "TASK": 1.134, "LAK": 1.075}, {"member": "3.12% of the As sites (5.6×10²⁰ cm⁻³)", "HSE06": 1.387, "r²SCAN": 1.318, "TASK": 1.263, "LAK": 1.19}, {"member": "3.7% of the As sites (6.6×10²⁰ cm⁻³)", "HSE06": 1.417, "r²SCAN": 1.352, "TASK": 1.296, "LAK": 1.227}, {"member": "6.25% of the As sites (1.1×10²¹ cm⁻³)", "HSE06": 1.508, "r²SCAN": 1.441, "TASK": 1.384, "LAK": 1.308}], "agreement": {"margin": 0.03, "all methods": {"on_each_member's_sign": {"agree": 4, "disagree": 0}, "on_each_pair's_order": {"agree": 5, "disagree": 0, "too_close_to_tell": 1}}, "TASK against r²SCAN": {"on_each_member's_sign": {"agree": 4, "disagree": 0}, "on_each_pair's_order": {"agree": 6, "disagree": 0}, "mean_difference": -0.059, "mean_absolute_difference_as_percent_of_the_mean_size": 4.4, "mean_absolute_difference_in_changes_between_members_as_percent_of_their_mean_size": 5.3}, "LAK against r²SCAN": {"on_each_member's_sign": {"agree": 4, "disagree": 0}, "on_each_pair's_order": {"agree": 6, "disagree": 0}, "mean_difference": -0.128, "mean_absolute_difference_as_percent_of_the_mean_size": 9.7, "mean_absolute_difference_in_changes_between_members_as_percent_of_their_mean_size": 3.3}, "HSE06 against r²SCAN": {"on_each_member's_sign": {"agree": 3, "disagree": 0}, "on_each_pair's_order": {"agree": 2, "disagree": 0, "too_close_to_tell": 1}, "mean_difference": 0.067, "mean_absolute_difference_as_percent_of_the_mean_size": 4.9, "mean_absolute_difference_in_changes_between_members_as_percent_of_their_mean_size": 3.3}}}, {"quantity": "the electrons' optical mass, in free electron masses", "methods_and_checks": ["Plane-wave PAW calculations in VASP 6.6.1 (our patched build) of ordered supercells with the undoped lattice, on r²SCAN's structures (with rVV10 in a layered host), with no spin–orbit coupling. Our own script unfolds their bands onto the host's. The masses missed our check against measured plasma energies: for 10 pairs of host and dopant, HSE06's median error was 32%, and the meta-GGAs' 19 to 34%. In HSE06, Mo in In₂O₃ got no mass, and counts as a miss. P in Ge was within 1%, Sn in In₂O₃ about 10% too light, C in GaAs 45% too heavy, and Nb in SrTiO₃ 65% too light. Two labs' masses for Al in ZnO themselves differ by a factor of 1.8. Between two shapes of cell, for 120 donors and acceptors in r²SCAN, the dopant's effect on the Fermi level differed by a median of 0.006 eV (2% of its depth), and for one in ten by over 0.04 eV (9%). Its effect on the mass differed by under 4% of the mass for nine in ten."], "members": [{"member": "1.56% of the As sites (2.8×10²⁰ cm⁻³)", "r²SCAN": 0.234, "TASK": 0.257, "LAK": 0.245}, {"member": "3.12% of the As sites (5.6×10²⁰ cm⁻³)", "HSE06": 0.231, "r²SCAN": 0.239, "TASK": 0.264, "LAK": 0.253}, {"member": "3.7% of the As sites (6.6×10²⁰ cm⁻³)", "HSE06": 0.234, "r²SCAN": 0.241, "TASK": 0.267, "LAK": 0.256}, {"member": "6.25% of the As sites (1.1×10²¹ cm⁻³)", "HSE06": 0.247, "r²SCAN": 0.255, "TASK": 0.271, "LAK": 0.269}], "agreement": {"margin": 0.02, "all methods": {"on_each_member's_sign": {"agree": 4, "disagree": 0}, "on_each_pair's_order": {"agree": 0, "disagree": 0, "too_close_to_tell": 6}}, "TASK against r²SCAN": {"on_each_member's_sign": {"agree": 4, "disagree": 0}, "on_each_pair's_order": {"agree": 0, "disagree": 0, "too_close_to_tell": 6}, "mean_difference": 0.0225, "mean_absolute_difference_as_percent_of_the_mean_size": 9.3, "mean_absolute_difference_in_changes_between_members_as_percent_of_their_mean_size": null}, "LAK against r²SCAN": {"on_each_member's_sign": {"agree": 4, "disagree": 0}, "on_each_pair's_order": {"agree": 1, "disagree": 0, "too_close_to_tell": 5}, "mean_difference": 0.0135, "mean_absolute_difference_as_percent_of_the_mean_size": 5.6, "mean_absolute_difference_in_changes_between_members_as_percent_of_their_mean_size": null}, "HSE06 against r²SCAN": {"on_each_member's_sign": {"agree": 3, "disagree": 0}, "on_each_pair's_order": {"agree": 0, "disagree": 0, "too_close_to_tell": 3}, "mean_difference": -0.00767, "mean_absolute_difference_as_percent_of_the_mean_size": 3.1, "mean_absolute_difference_in_changes_between_members_as_percent_of_their_mean_size": null}}}, {"quantity": "the electrons' optical mass over that of the undoped host's rigid bands with as many, less one, in %", "methods_and_checks": ["Plane-wave PAW calculations in VASP 6.6.1 (our patched build) of ordered supercells with the undoped lattice, on r²SCAN's structures (with rVV10 in a layered host), with no spin–orbit coupling. Our own script unfolds their bands onto the host's. Between two shapes of cell, for 120 donors and acceptors in r²SCAN, the dopant's effect on the Fermi level differed by a median of 0.006 eV (2% of its depth), and for one in ten by over 0.04 eV (9%). Its effect on the mass differed by under 4% of the mass for nine in ten."], "members": [{"member": "1.56% of the As sites (2.8×10²⁰ cm⁻³)", "r²SCAN": 1.0, "TASK": 1.0, "LAK": 2.0}, {"member": "3.12% of the As sites (5.6×10²⁰ cm⁻³)", "HSE06": 1.0, "r²SCAN": 1.0, "TASK": 1.0, "LAK": 1.0}, {"member": "3.7% of the As sites (6.6×10²⁰ cm⁻³)", "HSE06": 1.0, "r²SCAN": 1.0, "TASK": 2.0, "LAK": 2.0}, {"member": "6.25% of the As sites (1.1×10²¹ cm⁻³)", "HSE06": 0.0, "r²SCAN": 0.0, "TASK": 0.0, "LAK": 0.0}], "agreement": {"margin": 8.0, "all methods": {"on_each_member's_sign": {"agree": 0, "disagree": 0, "too_close_to_tell": 4}, "on_each_pair's_order": {"agree": 0, "disagree": 0, "too_close_to_tell": 6}}, "TASK against r²SCAN": {"on_each_member's_sign": {"agree": 0, "disagree": 0, "too_close_to_tell": 4}, "on_each_pair's_order": {"agree": 0, "disagree": 0, "too_close_to_tell": 6}, "mean_difference": 0.25, "mean_absolute_difference_as_percent_of_the_mean_size": null, "mean_absolute_difference_in_changes_between_members_as_percent_of_their_mean_size": null}, "LAK against r²SCAN": {"on_each_member's_sign": {"agree": 0, "disagree": 0, "too_close_to_tell": 4}, "on_each_pair's_order": {"agree": 0, "disagree": 0, "too_close_to_tell": 6}, "mean_difference": 0.5, "mean_absolute_difference_as_percent_of_the_mean_size": null, "mean_absolute_difference_in_changes_between_members_as_percent_of_their_mean_size": null}, "HSE06 against r²SCAN": {"on_each_member's_sign": {"agree": 0, "disagree": 0, "too_close_to_tell": 3}, "on_each_pair's_order": {"agree": 0, "disagree": 0, "too_close_to_tell": 3}, "mean_difference": 0.0, "mean_absolute_difference_as_percent_of_the_mean_size": null, "mean_absolute_difference_in_changes_between_members_as_percent_of_their_mean_size": null}}}, {"quantity": "the rise of the vertical absorption edge with electrons, at the undoped lattice, in eV", "methods_and_checks": ["Plane-wave PAW calculations in VASP 6.6.1 (our patched build) of ordered supercells with the undoped lattice, on r²SCAN's structures (with rVV10 in a layered host), with no spin–orbit coupling. Our own script unfolds their bands onto the host's. None of these functionals has the carriers' dynamical screening, which narrows a real doped crystal's gap, and only the hybrid has part of their exchange. The rise of the absorption edge, or of the Fermi level over the valence edge, missed our check: for 10 donors in oxides and GaN, HSE06's was always above the measured one, by a median of 0.24 eV, or 82%, and the meta-GGAs' by 0.23 to 0.29 eV. It had the right order in 39 of the 41 pairs of one lab's samples that differ by over 0.05 eV."], "members": [{"member": "1.56% of the As sites (2.8×10²⁰ cm⁻³)", "r²SCAN": 1.254, "TASK": 1.193, "LAK": 1.124}, {"member": "3.12% of the As sites (5.6×10²⁰ cm⁻³)", "HSE06": 1.437, "r²SCAN": 1.388, "TASK": 1.341, "LAK": 1.254}, {"member": "3.7% of the As sites (6.6×10²⁰ cm⁻³)", "HSE06": 1.456, "r²SCAN": 1.415, "TASK": 1.365, "LAK": 1.283}, {"member": "6.25% of the As sites (1.1×10²¹ cm⁻³)", "HSE06": 1.568, "r²SCAN": 1.527, "TASK": 1.478, "LAK": 1.384}], "agreement": {"margin": 0.03, "all methods": {"on_each_member's_sign": {"agree": 4, "disagree": 0}, "on_each_pair's_order": {"agree": 5, "disagree": 0, "too_close_to_tell": 1}}, "TASK against r²SCAN": {"on_each_member's_sign": {"agree": 4, "disagree": 0}, "on_each_pair's_order": {"agree": 5, "disagree": 0, "too_close_to_tell": 1}, "mean_difference": -0.0517, "mean_absolute_difference_as_percent_of_the_mean_size": 3.7, "mean_absolute_difference_in_changes_between_members_as_percent_of_their_mean_size": 5.1}, "LAK against r²SCAN": {"on_each_member's_sign": {"agree": 4, "disagree": 0}, "on_each_pair's_order": {"agree": 5, "disagree": 0, "too_close_to_tell": 1}, "mean_difference": -0.135, "mean_absolute_difference_as_percent_of_the_mean_size": 9.7, "mean_absolute_difference_in_changes_between_members_as_percent_of_their_mean_size": 4.8}, "HSE06 against r²SCAN": {"on_each_member's_sign": {"agree": 3, "disagree": 0}, "on_each_pair's_order": {"agree": 2, "disagree": 0, "too_close_to_tell": 1}, "mean_difference": 0.0437, "mean_absolute_difference_as_percent_of_the_mean_size": 3.0, "mean_absolute_difference_in_changes_between_members_as_percent_of_their_mean_size": 5.8}}}, {"quantity": "the change in the gap once the lattice is free, in eV", "methods_and_checks": ["Plane-wave PAW calculations in VASP 6.6.1 (our patched build) of ordered supercells with the undoped lattice, on r²SCAN's structures (with rVV10 in a layered host), with no spin–orbit coupling. Our own script unfolds their bands onto the host's. None of these functionals has the carriers' dynamical screening, which narrows a real doped crystal's gap, and only the hybrid has part of their exchange. The gap's narrowing by carriers missed our check: for Si in β-Ga₂O₃ and Zn in GaAs, HSE06 gave only about 12% of that inferred from measurements, and the meta-GGAs about 5%. For 11 isovalent dopants in tetrahedral hosts and In₂O₃, HSE06's change of gap, with the lattice free, always had the measured sign, and a median error of 0.02 eV, or 18% (15 to 34% in the meta-GGAs). It missed our check on the differences between one host's dopants. The array's shape matters. For 147 dopants in two shapes of cell, scaled to one concentration, r²SCAN's change of gap differed by a median of 0.012 eV (28% of it), and for one in ten by over 0.04 eV, or more than its own size. The edges are the host's own, at Γ and at Γ, and each is the mean of any states that the dopant splits, at one k-point of the cell. Its own states, a split-off one or another valley may lie further into the gap. To that is added the undoped host's change of gap, in r²SCAN, under the strain that would free the doped cell."], "members": [{"member": "3.12% of the As sites (5.6×10²⁰ cm⁻³)", "HSE06": -0.073, "r²SCAN": -0.046, "TASK": -0.051, "LAK": -0.053}, {"member": "3.7% of the As sites (6.6×10²⁰ cm⁻³)", "HSE06": -0.094, "r²SCAN": -0.064, "TASK": -0.071, "LAK": -0.072}, {"member": "6.25% of the As sites (1.1×10²¹ cm⁻³)", "HSE06": -0.121, "r²SCAN": -0.085, "TASK": -0.096, "LAK": -0.097}], "agreement": {"margin": 0.01, "all methods": {"on_each_member's_sign": {"agree": 3, "disagree": 0}, "on_each_pair's_order": {"agree": 3, "disagree": 0}}, "r²SCAN against HSE06": {"on_each_member's_sign": {"agree": 3, "disagree": 0}, "on_each_pair's_order": {"agree": 3, "disagree": 0}, "mean_difference": 0.031, "mean_absolute_difference_as_percent_of_the_mean_size": 32.3, "mean_absolute_difference_in_changes_between_members_as_percent_of_their_mean_size": 18.7}, "TASK against HSE06": {"on_each_member's_sign": {"agree": 3, "disagree": 0}, "on_each_pair's_order": {"agree": 3, "disagree": 0}, "mean_difference": 0.0233, "mean_absolute_difference_as_percent_of_the_mean_size": 24.3, "mean_absolute_difference_in_changes_between_members_as_percent_of_their_mean_size": 6.2}, "LAK against HSE06": {"on_each_member's_sign": {"agree": 3, "disagree": 0}, "on_each_pair's_order": {"agree": 3, "disagree": 0}, "mean_difference": 0.022, "mean_absolute_difference_as_percent_of_the_mean_size": 22.9, "mean_absolute_difference_in_changes_between_members_as_percent_of_their_mean_size": 8.3}}}, {"quantity": "the lattice's mean linear strain over the dopants' density, in Å³", "methods_and_checks": ["r²SCAN in VASP 6.6.1 (our patched build): the stress of an ordered supercell, relaxed at the undoped lattice, over the host's stiffness. Against measured lattices, for 17 dopants in Si, Ge, diamond, GaAs, GaSb and two oxides, the median error in the strain over the dopants' density was 0.25 Å³, or 9%, with every sign right, which passed our check. In those oxides, Nb's in SrTiO₃ was 1% too large, and Sn's in In₂O₃ 37% too small. It has no layered host. "], "members": [{"member": "3.12% of the As sites (5.6×10²⁰ cm⁻³)", "r²SCAN": 4.05}, {"member": "3.7% of the As sites (6.6×10²⁰ cm⁻³)", "r²SCAN": 3.99}, {"member": "6.25% of the As sites (1.1×10²¹ cm⁻³)", "r²SCAN": 3.92}]}]}